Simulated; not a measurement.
{"formula": "NiRh2Al3", "space_group": "P4/mmm", "property": "optical response and colour of a metal", "method": {"name": "r²SCAN", "program": "dft", "known_error": "In our tests on 21 metals, its reflectance near 633 nm missed the measured one by 4 percentage points in the median, but by 19 to 28 in copper, TiN and AuAl₂, and in an earlier test by 38 in VN."}, "notes": ["The spectrum is that of independent particles, without local fields or spin–orbit coupling. The free electrons' damping isn't calculated, but taken as 0.1 eV. The transitions between bands are smeared by 0.1 eV, and their lifetimes, which would smooth peaks and dips, are left out.", "A reflectance is a flat surface's at normal incidence, and the colour is that of its mirror reflection in daylight. They and ε are means over polarisations. The film is free-standing and has that mean ε, and the sunlight is AM1.5G. The sphere is far smaller than the wavelength, and a value for a range is a mean over photon energy.", "The lowest plasmon is taken as the first energy at which ε₁ rises through zero with an ε₂ under 2, or under 5 if that zero is sharp. The strongest peak of energy loss can lie far higher. Over 8 eV ε₁ often grazes zero, so the plasmon can be many eV wide, and another zero could have counted. Its energy hasn't been tested against measurement."], "values": {"unscreened_plasma_energy_of_free_electrons_eV": 4.98, "least_unscreened_plasma_energy_over_polarisations_eV": 4.47, "polarisation_of_plasmon_and_onset": "across c", "lowest_plasmon_eV": 20.13, "interband_onset_eV": null, "reflectance_percent": {"450 nm": 41, "550 nm": 45, "633 nm": 50, "650 nm": 51}, "permittivity_at_633_nm": {"ε1": -2.2, "ε2": 12}, "interband_ε2": {"0.5 eV": 31, "0.75 eV": 39, "1 eV": 33, "1.25 eV": 24, "1.5 eV": 17, "2 eV": 12, "3 eV": 10, "5 eV": 5.9}, "plasmonic_quality_−ε1/ε2_at_633_nm": 0.18, "colour_CIELAB": {"L*": 73, "a*": 1, "b*": 4, "C*": 4}, "sunlight_absorbed_by_an_opaque_piece_percent": 43, "daylight_through_a_10_nm_film_percent": 36, "width_of_hyperbolic_range_eV": 0.0, "absorption_of_a_small_sphere_in_water_um2_per_um3": {"400 to 700 nm": 21, "700 to 1350 nm": 6.6}, "mean_interband_ε2_from_800_to_2500_nm": 30}, "structure": {"cell": {"a": 2.96, "c": 8.731}, "sites": [["Ni", "1a", 0, 0, 0], ["Rh", "2g", 0, 0, 0.3281], ["Al", "1d", 0.5, 0.5, 0.5], ["Al", "2h", 0.5, 0.5, 0.1564]], "relaxed_in": "r²SCAN", "starting_structure": "a calculated one from the Alexandria database"}, "ground_state": {"method": "r²SCAN", "program": "dft", "energy_above_hull_meV_per_atom": 18, "magnetic_order": "none"}, "notes_on_the_results": {"notes": ["The free electrons' plasma energy is 4.98 eV (5.2 across c and 4.5 along c). The plasmon is given for light polarised across c, where the crystal conducts best. That polarisation's ε₁ first rises through zero at 2.28 eV, but with an ε₂ of 12 that is too damped to count as a plasmon. The lowest zero that is sharp, or has little loss, is the plasmon at 20.13 eV.", "Up to 8 eV, the mean ε₂ of the transitions between bands has a local peak of 44 at 0.8 eV. For light polarised across c, the ε₂ of the transitions between bands is already over 1 at 0.3 eV, the lowest energy that is looked at, so no onset is given. A clear window, in which it stays under 1 just above the plasmon, is looked for only where the plasmon lies under 5 eV.", "The absorption of a small sphere of it in water has no strong, clear peak between 0.5 and 5 eV, but rises to 47 μm² per μm³ by 5 eV. The sphere's plasmon needs ε₁ near −3.5 and a small ε₂.", "From 2.37 eV to 2.65 eV, ε₁ is negative for one polarisation and positive for another, and that is the widest of several such stretches. But to count as hyperbolic it has to be larger in size than ε₂ in both, and no such range is 0.05 eV wide. Within that stretch it comes nearest at 2.52 eV, where ε is −0.77 + 11i across c and 1.4 + 12i along c."]}, "run_times": {"this_property": ["r²SCAN single point with independent-particle optics (6 atoms, 768 k-points, 192-point k-mesh for the optics, 72 bands, k·p interpolation between the k-points): 42 s on 4 vCPUs (AMD EPYC)."]}}